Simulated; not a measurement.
{"formula": "C5H8LiNO4", "space_group": "P1", "property": "second-order optical susceptibility", "method": {"name": "r²SCAN perturbation theory to third order, for the electrons at low frequency with the ions held, on the structure from r²SCAN+rVV10", "program": "The DFT code, with our own scripts for the figures over directions", "known_error": "In our tests on 17 crystals with gaps over 1.5 eV in r²SCAN, a main entry was typically 15% from the one measured with infrared light and at worst 3 times it, in NaNO₂, and small entries were far rougher."}, "notes": ["The response has local fields but no excitons, and keeps r²SCAN's own gap, which is about 5.5 eV on its k-mesh, though a mesh can miss the band edges.", "d is half of χ⁽²⁾, in Voigt's notation with x along a and y in the plane of a and b. Symmetry, and Kleinman's at low frequency, gives the entries that aren't listed, and all change sign in the inverted crystal.", "A powder's d is Kurtz and Perry's root mean square over orientations, which ignores phase matching. The largest d is a size, without its sign.", "Miller's ratio is the powder's d over the cube of the mean linear susceptibility.", "The groups that contain hydrogen are held in one orientation here. In a real crystal such groups often turn or are disordered, which can average their share of the effect away.", "The remaining notes are on the crystal's structure and ground state.", "The gap in r²SCAN+rVV10 is typically 20 to 30% too narrow, by our tests."], "values": {"powder_d_pm_per_V": 0.83, "largest_d_with_pump_and_harmonic_polarised_alike_pm_per_V": 1.5, "light_polarised_for_that_d": "at θ = 75° from z and φ = 146° from x", "d_pm_per_V": {"d22": -1.13, "d16": 0.9, "d12": -0.48, "d14": -0.41, "d31": 0.2, "d33": -0.17, "d11": -0.13, "d32": -0.12, "d13": 0.08, "d23": 0.0}, "refractive_indices_for_light_polarised": {"at θ = 10° from z and φ = 21° from x": 1.537, "at θ = 85° from z and φ = −99° from x": 1.61, "at θ = 82° from z and φ = 170° from x": 1.631}, "miller_ratio_pm_per_V": 0.23}, "structure": {"cell": {"a": 5.277, "b": 7.796, "c": 7.805, "alpha": 90.2, "beta": 106.76, "gamma": 95.83}, "sites": [["Li", "1a", 0.0015, 0.0018, -0.0043], ["Li", "1a", 0.2017, 0.5228, 0.4425], ["C", "1a", 0.1138, 0.8773, 0.3643], ["C", "1a", 0.181, 0.3556, 0.0857], ["C", "1a", 0.3327, 0.6692, 0.9114], ["C", "1a", 0.4161, 0.8572, 0.8875], ["C", "1a", 0.4639, 0.394, 0.0715], ["C", "1a", 0.5355, 0.587, 0.0595], ["C", "1a", 0.6825, 0.187, 0.5189], ["C", "1a", 0.7002, 0.3813, 0.5472], ["C", "1a", 0.8687, 0.9321, 0.4096], ["C", "1a", 0.9149, 0.1232, 0.4674], ["O", "1a", 0.0219, 0.2504, 0.971], ["O", "1a", 0.1254, 0.4325, 0.2078], ["O", "1a", 0.1667, 0.9427, 0.2313], ["O", "1a", 0.2351, 0.9592, 0.8536], ["O", "1a", 0.2493, 0.7747, 0.4682], ["O", "1a", 0.515, 0.44, 0.5948], ["O", "1a", 0.6535, 0.9041, 0.8979], ["O", "1a", 0.8899, 0.4762, 0.5181], ["N", "1a", 0.5006, 0.2954, 0.9189], ["N", "1a", 0.8088, 0.8225, 0.5521], ["H", "1a", 0.097, 0.1458, 0.5792], ["H", "1a", 0.1384, 0.6584, 0.9365], ["H", "1a", 0.3057, 0.6045, 0.7816], ["H", "1a", 0.3886, 0.1749, 0.8965], ["H", "1a", 0.4538, 0.3588, 0.7994], ["H", "1a", 0.495, 0.1498, 0.4143], ["H", "1a", 0.545, 0.646, 0.1887], ["H", "1a", 0.6015, 0.3501, 0.1925], ["H", "1a", 0.657, 0.1276, 0.6408], ["H", "1a", 0.6105, 0.8208, 0.5472], ["H", "1a", 0.7019, 0.2755, 0.9452], ["H", "1a", 0.734, 0.6094, 0.0418], ["H", "1a", 0.6957, 0.9113, 0.2912], ["H", "1a", 0.8421, 0.694, 0.5361], ["H", "1a", 0.9329, 0.8665, 0.676], ["H", "1a", 0.9511, 0.1958, 0.3558]], "relaxed_in": "r²SCAN+rVV10", "starting_structure": "a measured one from the Crystallography Open Database"}, "ground_state": {"method": "r²SCAN+rVV10", "program": "dft", "energy_above_hull_meV_per_atom": 85, "magnetic_order": "none"}, "run_times": {"this_property": ["r²SCAN DFPT Raman tensors and χ⁽²⁾ with their ground state (38 atoms, 12 k-points, 36-point k-mesh for the density and further k-points of its own for the field's response): 2.6 min on 16 vCPUs (Intel Xeon)."]}}